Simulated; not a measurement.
{"material": "amorphous Al₇₅P₂₅ oxide", "nominal_atomic_percent": {"Al": 27.27, "O": 63.64, "P": 9.09}, "how_its_cells_were_made": "The learned potential PET-MAD-S 1.6 cooled 6 melts of about 99 atoms (starting temperature 3500 to 4200 K) at 77 to 93 K/ps, with its pressure corrected to DFT's, to 45% of their starting temperature, and then to 300 K in a few ps. VASP, in r²SCAN+rVV10 without spin, then relaxed each glass's atoms and volume at 0 K. Springs kept the hot anions from pairing. So fast a quench leaves more disorder than a real glass has, and the composition may really crystallise or unmix.", "cell": "Number 6 of 6. One cell's values scatter about the glass's.", "atoms_in_the_cell": {"Al": 27, "O": 63, "P": 9}, "structure": {"method": "A learned potential's quench, last relaxed in r²SCAN+rVV10 by our DFT code.", "cubic_cell_side_angstrom": 10.614, "positions_angstrom": {"Al": [[2.17, 7.5, 6.95], [9.33, 2.94, 7.78], [4.21, 9.15, 2.61], [7.28, 1.77, 1.88], [4.88, 1.1, 6.66], [7.67, 4.93, 9.63], [8.36, 4.14, 5.34], [5.11, 3.63, 0.79], [10.2, 5.53, 7.5], [2.63, 6.97, 3.83], [8.54, 7.22, 1.34], [8.06, 4.82, 2.32], [0.42, 0.77, 9.52], [9.92, 3.06, 2.64], [7.8, 1.16, 5.36], [2.54, 0.04, 0.78], [5.24, 6.76, 8.26], [2.51, 5.46, 8.99], [8.18, 7.5, 4.37], [2.49, 1.7, 4.98], [2.48, 2.91, 10.53], [5.05, 7.31, 5.28], [7.18, 9.67, 7.54], [5.08, 3.6, 8.73], [7.62, 6.7, 7.05], [1.35, 2.99, 7.6], [5.18, 1.83, 3.6]], "O": [[8.45, 3.14, 1.67], [7.16, 1.41, 0.17], [8.5, 2.6, 6.16], [6.83, 7.15, 5.43], [9.54, 7.98, 5.34], [1.1, 9.61, 0.86], [5.03, 7.26, 9.95], [0.63, 4.0, 2.01], [6.62, 4.42, 5.21], [2.0, 2.99, 3.83], [4.77, 5.86, 4.3], [8.79, 5.54, 6.26], [6.93, 1.69, 3.9], [6.79, 5.71, 8.26], [4.62, 3.45, 4.06], [9.1, 4.12, 3.77], [7.43, 8.54, 1.24], [6.57, 0.27, 6.35], [5.3, 2.56, 7.41], [0.11, 1.97, 8.33], [4.25, 7.16, 6.8], [4.06, 8.22, 4.1], [6.59, 8.06, 7.72], [0.1, 3.95, 6.86], [7.23, 10.29, 9.14], [9.37, 7.28, 7.74], [1.85, 3.82, 9.17], [8.12, 1.96, 8.61], [7.6, 8.99, 3.71], [2.43, 5.39, 3.05], [8.93, 9.62, 7.12], [2.95, 3.46, 1.55], [9.16, 4.53, 8.73], [8.09, 0.19, 2.13], [5.53, 2.28, 1.9], [5.76, 9.98, 2.43], [1.23, 0.45, 4.66], [10.17, 7.82, 1.36], [4.71, 5.38, 0.99], [4.19, 5.16, 8.49], [10.47, 9.59, 3.1], [2.85, 8.42, 8.37], [10.45, 1.44, 2.85], [2.49, 2.24, 6.6], [9.32, 0.37, 4.8], [1.65, 10.55, 8.59], [4.15, 2.85, 10.08], [9.42, 0.4, 10.11], [4.01, 10.5, 7.62], [1.67, 7.97, 2.7], [4.05, 7.73, 1.54], [3.57, 10.12, 10.08], [1.59, 1.43, 0.15], [6.37, 4.65, 2.77], [8.16, 5.68, 0.6], [0.7, 8.7, 6.93], [1.96, 6.92, 5.36], [8.39, 6.5, 2.96], [2.72, 6.35, 10.51], [3.25, 10.56, 2.32], [1.31, 6.17, 7.92], [4.2, 1.08, 4.91], [6.33, 3.91, 10.06]], "P": [[0.59, 8.72, 1.98], [5.6, 4.6, 4.1], [8.0, 0.87, 9.67], [4.14, 6.68, 0.43], [7.23, 9.58, 2.35], [10.53, 0.35, 3.91], [2.03, 3.99, 2.68], [3.03, 9.9, 8.65], [9.85, 8.46, 6.77]]}}, "density": {"method": "The volume that VASP's r²SCAN+rVV10 gave after the learned potential's quench.", "known_error": "It was 4% from the measured density (root mean square) in 45 oxide glasses and dense films.", "g_per_cm3": 2.8}, "thermal_conductivity": {"method": "Calculated by the harmonic theory of Allen and Feldman, in r²SCAN+rVV10 without spin, by our plane-wave PAW DFT code. That relaxed the cell's atoms again at its volume, to 0.003 eV/Å, and found its force constants by perturbation theory, at 500 eV and Γ. They were interpolated to 4×4×4 wavevectors, with the long-ranged forces of the Born charges. A mode's diffusivity sums its couplings to the others by the heat flux, and we gave that sum's delta function a Gaussian's standard deviation of 1.6 meV, which is four spacings of the lower half of the modes. The modes have Bose–Einstein statistics, and the structure is frozen at every temperature. Anharmonicity, the long free paths of sound waves, any electrons' heat and a film's interfaces are left out.", "known_error": "It usually reads low, and it failed its check on films. For about 55 bulk oxide glasses at room temperature, it gave a median 0.8 of the measured value, and 0.65 to 1.1 for eight in ten. About a quarter of those were measured as diffusivities, which we multiplied by our own heat capacities. For 19 oxide and nitride films the median was 0.8 too, but that range was 0.5 to 1.6, and it predicted the changes between one laboratory's films no better than assuming none. In–Zn and In–Ga–Zn oxides read 0.45 to 0.75, and no oxide of Hf or Zr could be checked. Other temperatures are nearly unchecked, and the cold values can be much lower still, as Si₃N₄'s was at 100 K.", "at_300_k_w_per_m_k": 1.04, "along_x_y_and_z_at_300_k_w_per_m_k": [1.04, 1.06, 1.01], "by_temperature_w_per_m_k": {"100 K": 0.46, "150 K": 0.674, "200 K": 0.834, "250 K": 0.951, "300 K": 1.04, "400 K": 1.15, "500 K": 1.22, "600 K": 1.26}}, "dielectric_response": {"method": "Perturbation theory in r²SCAN+rVV10 by our DFT code, on a shifted 2×2×2 mesh, with the ions' part from the harmonic modes at Γ. One soft mode can dominate that part in a cell.", "known_error": "These weren't themselves checked against measurements. In 356 oxide cells both constants were a median 2% above those of a method in VASP, whose static constant erred by about 25% against measured oxides. That one was 1.6 to 1.8 times too high for five of nine films with much La or Zr, and only 0.4 to 0.6 of the four highest measured constants, those of Nb₂O₅, SrTa₂O₆, LaLuO₃ and a bismuth borate.", "electronic_dielectric_constant": 2.52, "static_dielectric_constant": 5.92, "mean_born_charges_e": {"Al": 2.75, "O": -1.69, "P": 3.55}}, "run_times": ["r²SCAN+rVV10 relaxation, perturbation theory with a field and Allen–Feldman sums in our DFT code (99 atoms): 282 s on 16 vCPUs (AMD EPYC)."]}